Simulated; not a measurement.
{"formula": "Sr2CaO3", "space_group": "Fddd", "property": "effective masses", "method": {"name": "r²SCAN without spin–orbit coupling or phonons, as the bare bands' conductivity masses, averaged over each edge's carriers at 300 K", "program": "The DFT code and BoltzTraP2 26.3.1", "known_error": "In our tests against HSE06 with spin–orbit coupling, r²SCAN's mean masses were 8% off for the electrons of 12 semiconductors and 13% off for the holes of nine, which were mostly too light."}, "notes": ["A carrier's mass is the harmonic mean over directions.", "The distance to the next band is the least at one k-point, among the states within 0.1 eV of the edge.", "Coordinates of k are in the reciprocal axes of the conventional cell.", "The remaining notes are on the crystal's structure and ground state.", "The gap in r²SCAN is typically 20 to 30% too narrow, by our tests."], "values": {"electron_mass_mₑ": 0.54, "electron_masses_by_direction_mₑ": {"along b": 0.53, "along a": 0.54, "along c": 0.55}, "electron_density_of_states_mass_mₑ": 1.2, "effective_density_of_conduction_states_at_300_K_per_cm3": 3.5e+19, "conduction_bottom_at": "zone-boundary point k = (0, 1, 0)", "distance_to_the_next_conduction_band_eV": 0.0, "hole_mass_mₑ": 1.5, "hole_masses_by_direction_mₑ": {"along b": 1.1, "along c": 1.7, "along a": 1.7}, "hole_density_of_states_mass_mₑ": 3.8, "effective_density_of_valence_states_at_300_K_per_cm3": 1.8e+20, "valence_top_at": "Γ", "distance_to_the_next_valence_band_eV": 0.0}, "structure": {"origin_choice": 2, "cell": {"a": 7.134, "b": 10.085, "c": 21.387}, "sites": [["Sr", "16g", 0.125, 0.125, 0.041], ["Sr", "16g", 0.125, 0.125, 0.3761], ["Ca", "16g", 0.125, 0.125, 0.5419], ["O", "16e", 0.386, 0.125, 0.125], ["O", "32h", 0.1197, 0.3693, 0.7109]], "relaxed_in": "r²SCAN", "starting_structure": "a calculated one from the Alexandria database"}, "ground_state": {"method": "r²SCAN", "program": "dft", "energy_above_hull_meV_per_atom": 26, "magnetic_order": "none"}, "notes_on_the_results": {"notes": ["The conduction band comes within 0.02 eV of its bottom at Γ too.", "Two bands meet at the conduction bottom."]}, "run_times": {"this_property": ["r²SCAN single point with band energies, 6 runs (24 atoms, 32 k-points): from 8 s (bands at 30 k-points) to 45 s (bands at 320 k-points) on 16 vCPUs (AMD EPYC), summing to 2.6 min.", "BoltzTraP2, band interpolation and Boltzmann transport (24 atoms, 14 bands, 692 irreducible k-points): 19 s on 4 vCPUs (AMD EPYC).", "Together these used 44 vCPU-minutes."]}}